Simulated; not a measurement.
{"formula": "ZnSiAs2", "space_group": "I-42d", "property": "the electronic and static permittivities, Born charges and optical vibrations at Γ", "method": {"name": "the dielectric response, starting from the crystal as relaxed in r²SCAN+D4", "program": "our DFT code", "run_in": "r²SCAN+D4", "as_run": ["Our DFT code calculated the response to a field by perturbation theory in r²SCAN, and the vibrations at Γ from displacements in r²SCAN+D4, for the relaxed crystal."], "by_quantity": ["birefringence: r²SCAN, of the electrons alone, at long wavelengths; in size", "electronic permittivity: r²SCAN", "refractive index: r²SCAN, of the electrons alone, at long wavelengths"], "in_general": "Perturbation theory gives the electronic permittivity and, except in most magnets, the Born charges. Where it can't take the ground state's functional, another stands in. Harmonic vibrations give the ions' part. Against measurements, r²SCAN's electronic permittivity was typically 5% off (HSE06's 2%), at worst 31% high or 66% low, and the top frequency 3%. Across 120 crystals, r²SCAN's static permittivity was typically 4% off below 20, and 21% above. Our DFT code gives the electrons' response and force constants. A repeat uses VASP. Our own scripts take slopes where runs give only forces or Berry phases, impose symmetry and sum rules, find the modes, and apply Gonze and Lee's formulas.", "caveats": ["In our tests r²SCAN's ε∞ was 7% above measurement in GaAs, but 29% in Cu₂O, whose band edge has d states."]}, "notes": ["Our DFT code calculated the response to a field by perturbation theory in r²SCAN, and the vibrations at Γ from displacements in r²SCAN+D4, for the relaxed crystal."], "caution": "Some of these results are doubtful; see the notes after them.", "values": {"electronic_permittivity": "10.94 (in r²SCAN)", "static_permittivity": 12.5, "refractive_index": "3.307 (in r²SCAN)", "birefringence": "0.032 (in r²SCAN)", "lowest_optical_vibration_at_Γ_in_cm⁻¹": 80, "highest_vibration_at_Γ_without_the_longitudinal_shift_in_cm⁻¹": 401, "highest_vibration_at_Γ_with_the_longitudinal_shift_in_cm⁻¹": 413}, "structure": {"cell": {"a": 5.584, "c": 10.888}, "sites": [["Zn", "4a", 0, 0, 0], ["Si", "4b", 0, 0, 0.5], ["As", "8d", 0.2625, 0.25, 0.125]], "relaxed_in": "r²SCAN+D4", "starting_structure": "a calculated one from the Materials Project"}, "notes_on_the_results": {"notes": ["Electronic permittivity ε∞, with the ions held: 10.87 in the plane of a and b and 11.08 along c, with a mean of 10.94. Well below the gap and above the vibrations, the mean gives a refractive index of 3.307, and the birefringence is 0.032, with the higher index for a field along c. In r²SCAN, whose gaps are usually too narrow, the least direct gap is only 1.41 eV, so the index and the figures that follow from it may be too large. In our tests r²SCAN's ε∞ was 7% above measurement in GaAs, but 29% in Cu₂O, whose band edge has d states.", "Born charges in e, as means over directions: Zn +1.76, Si +1.87, As −1.81.", "Static permittivity, with the ions free and the cell held: 12.5 in the plane of a and b and 12.5 along c, with a mean of 12.5. Of the 1.56 that the ions add to the mean, 0.45 comes from the vibration at 401 cm⁻¹ (kinetic energy 80% Si and 20% As), 0.29 from that at 209 cm⁻¹ (61% Zn and 33% As) and 0.26 from that at 383 cm⁻¹ (72% Si and 28% As). The lowest vibration that adds 0.1 or more is at 135 cm⁻¹ (66% As, 18% Zn and 16% Si), and adds 0.10. The polar vibrations' mean frequency, weighted by what each adds and taken over inverse squares, is 252 cm⁻¹. That leaves out those under 135 cm⁻¹, which together add only 0.02.", "Optical vibrations at Γ, without the longitudinal shift, in cm⁻¹: 80* (×2), 113, 115*, 135* (×2), 203, 205, 209* (×2), 228, 236* (×2), 243, 246*, 381* (×2), 383*, 401* (×2), 401. Those marked * are infrared-active. The lowest one's kinetic energy is 50% Zn and 46% As, and the highest one's 92% Si. With the field that a long polar wave brings, the highest frequency in any direction is 413 cm⁻¹, and that vibration's kinetic energy is 78% Si and 21% As."], "on_the_method": {"caveats": ["In r²SCAN, whose gaps are usually too narrow, the least direct gap is only 1.41 eV, so the index and the figures that follow from it may be too large."]}}, "run_times": {"this_calculation": ["Our DFT code, r²SCAN+D4 finite-difference Γ-point phonons with their ground state (8 atoms, 147 k-points): 51 s on 16 vCPUs (Intel Xeon).", "Our DFT code, r²SCAN DFPT permittivity and Born charges with their ground state (8 atoms, 147 k-points, 1,560-point k-mesh for the field's response in a reduced basis): 6.8 min on 16 vCPUs (AMD EPYC).", "Together these used 2.0 vCPU-hours."]}}